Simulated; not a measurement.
{"series": "Guests making the same hops into vacancies of amorphous Pd₈₀Si₂₀, in which only the guest changes", "guest": "K", "host": "amorphous Pd₈₀Si₂₀", "what": "One K atom on a site of Pd, hopping into a vacancy of that site's element beside it. A real glass needn't diffuse by vacancies, which can close up, above all when it's warm.", "method": "Plane-wave PAW DFT in our DFT code, in neutral cells at the host's own lattice, with a Gaussian smearing of 0.1 eV and no vibrational terms. r²SCAN relaxed the atoms to about 0.025 eV/Å, and ran climbing-image elastic bands to 0.06, at the one k-point (¼, ¼, ¼) and without the program's default test that a top has only one unstable direction. Its energies are single points with a search for lower electronic states, on a shifted 2×2×2 mesh, with a smooth cutoff centred on 510 eV, and are extrapolated to no smearing. PBEsol and RPBE have the same structures, scaled to the host's volume in that functional, with no relaxation or search of their own, so a very low barrier can come out negative. They start from r²SCAN's state, or for a foreign guest from V to Ni afresh, with a moment on it.", "search": "The learned potential PET-MAD-S 1.6 tried 24 random vacancies, each with up to three of its nearest like atoms. 17 stayed open at both ends of a hop with a barrier, and each took its easiest such hop. r²SCAN ran 12 of them for the host's own atom, and these are among those that it confirmed. So they aren't a fair sample of all its sites, and probably favour that atom over a guest. A guest starts from that atom's band. The potential also relaxed three bowed paths for it, and r²SCAN ran the lowest that went another way, if that was about as low. Other neighbours' hops, and the vacancy's way back round the guest, weren't tried.", "definitions": "The substitution energy is that of exchanging a host atom for the guest, with both elements as reservoirs. It and the binding count from any lower state to which the host relaxed once its atom was put back (host_settled_by_eV). A vacancy's formation energy is against its own element too. The binding is positive where the guest makes the vacancy cheaper to form. The barrier is the path's top over its start. The activation over the host's own atom is the guest's barrier, less that atom's on the same hop and less the binding. An element's reference is its crystal, relaxed in each functional: body-centred cubic K; face-centred cubic Pd (μB an atom: 0.4 in r²SCAN, 0.2 in PBEsol, 0.4 in RPBE, though the real metal is no magnet). A rate is (kT/h) exp(−barrier/kT), with that prefactor assumed, for a guest that is already at the start. It ignores the hop back, and so is no rate of diffusion. Neighbours lie within 0.45 Å of the sum of the two covalent radii. Charges and volumes are Bader's, and are null where the program warned of unstable basins at or beside the guest, and for Be, whose charges proved erratic. Moments are Hirshfeld's, and in a host that is otherwise no magnet a small one on the cell alone may be an artefact. atoms_near lists those within 3.6 Å of the guest, by their x, y and z from it in Å. band is at the one k-point, and gives each image's distance of the guest from its start in Å, and its energy in eV. Of the other bands, an unfinished one was usually stopped as too high, so its top is no saddle, and one to no well ends under 0.05 eV below its top. band's_warnings are the program's own codes. estimated_change_at_a_relaxed_volume_eV comes from the pressures and the bulk modulus, and isn't included in any value.", "lab_check": "This missed its check. In 16 cases in Pd–Cu–Si and Fe–Ni–B glasses, changes between guests in the main method's mean activation over the host's own atom were set against those in measured activation energies of diffusion (as tabulated by Faupel et al., Rev. Mod. Phys., 2003). They were off by a mean of 0.92 eV, or 105% of their measured size, and 20 of the 45 over 0.3 eV had the right sign. No barrier, binding, substitution energy or vacancy's energy was checked by itself.", "known_errors": "Sites differ, and one guest's barriers in one host scatter by a median 60% of their mean. A missed path leaves a barrier too high. Twice as many bowed paths from another seed moved 48 barriers by a mean of 0.000 eV (0.0% of their mean size). Going from the one k-point to the mesh moved 1309 barriers of voids and vacancies by a mean of 0.05 eV (5% of their mean size), and a 3×3×3 mesh then moved 16 voids' barriers by a mean of 0.02 eV (1% of their mean size). VASP's r²SCAN, on the same structures, differed from 23 barriers by a mean of 0.005 eV (0.5% of their mean size). The test of a top's order left 13 voids' barriers unchanged, 12 of them in metallic glasses. Three more, in trial cells of nitrides, gave no comparison, as the repeat found a lower start. No larger cell was tried.", "the_host": {"cells": "3 periodic cells with no surface, chosen from four or five for a low energy and no strong Bragg peak, though so small a cell can be partly ordered or demixed. Learned potentials quenched them from the melt (NEP89, under 1 GPa, at about 2 and 8 K/ps). The learned PET-MAD-S 1.6 annealed each briefly and kept whichever of 490 or more local disturbances, swaps of unlike atoms among them, lowered it, and r²SCAN relaxed it to about zero stress. Such a glass can still settle further, and a deposited film can be more porous, less pure or crystalline.", "atoms_in_a_cell": {"Pd": 80, "Si": 20}, "in_r²SCAN_without_spin": {"density_g_cm3": 10.2, "one_cell's_rough_bulk_modulus_GPa": 170, "states_at_the_Fermi_level_per_eV_and_atom": 0.42, "mean_Bader_charges_e": {"Pd": -0.27, "Si": 1.08}}}, "over_the_hops": {"on_Pd_sites": {"substitution_energy_eV": {"count": 4, "mean": {"r²SCAN": 2.09, "PBEsol": 2.36, "RPBE": 2.22}, "r²SCAN's_range": [1.35, 2.89], "r²SCAN's_standard_error": 0.34, "methods'_agreement_beyond_0.05_eV": {"on_each_member's_sign": {"agree": 4, "disagree": 0}, "on_each_pair's_order": {"agree": 6, "disagree": 0}}}, "binding_to_the_vacancy_eV": {"count": 1, "mean": {"r²SCAN": 0.87, "PBEsol": 1.2, "RPBE": 0.78}, "methods'_agreement_beyond_0.05_eV": {"on_each_member's_sign": {"agree": 1, "disagree": 0}}}, "barrier_eV": null, "activation_over_the_host's_own_atom_eV": null}}, "hops": [{"hop": 1, "cell": 1, "between_sites_of": "Pd", "no_barrier": "From both sites the guest relaxed to within 1 Å of one place, so it makes no hop between them.", "no_binding": "The guest's places with and without the vacancy are 1.6 Å apart, so the difference between two sites might count as binding.", "doubts": ["At the start, the guest lies over 1 Å from its place in the hop of the host's own atom."], "substitution_energy_eV": {"r²SCAN": 1.35, "PBEsol": 1.61, "RPBE": 1.51}, "barrier_of_the_host's_own_atom_eV": {"r²SCAN": 0.18, "PBEsol": 0.19, "RPBE": 0.17}, "vacancy's_formation_energy_with_no_guest_eV": {"PBEsol": 1.27, "RPBE": 0.98}, "in_r²SCAN": {"with_no_vacancy": {"distance_from_the_site_Å": 0.3, "neighbours": {"Pd": {"count": 13, "shortest_Å": 2.8, "mean_Å": 3.1}, "Si": {"count": 1, "shortest_Å": 3.13, "mean_Å": 3.13}}, "charge_e": 0.66, "volume_Å³": 14.4, "moment_μB": 0.0}, "at_the_start": {"neighbours": {"Pd": {"count": 14, "shortest_Å": 2.94, "mean_Å": 3.38}, "Si": {"count": 2, "shortest_Å": 3.31, "mean_Å": 3.35}}, "charge_e": 0.72, "volume_Å³": 17.0, "moment_μB": 0.0, "atoms_near": "Pd 0.14 -0.44 -2.90; Pd -1.06 2.05 1.90; Pd 0.08 -0.16 3.05; Pd -1.31 -2.36 1.64; Pd 1.56 -2.11 1.85; Pd 1.30 1.97 -2.22; Si -1.05 2.02 -2.41; Pd 0.26 -3.34 -0.38; Si 3.18 -1.13 0.13; Pd -2.67 0.34 -2.14; Pd -3.23 1.34 0.25"}}}, {"hop": 2, "cell": 1, "between_sites_of": "Pd", "no_barrier": "From both sites the guest relaxed to within 1 Å of one place, so it makes no hop between them.", "no_binding": "The guest's places with and without the vacancy are 1.3 Å apart, so the difference between two sites might count as binding.", "doubts": ["At the start, the guest lies over 1 Å from its place in the hop of the host's own atom."], "substitution_energy_eV": {"r²SCAN": 1.74, "PBEsol": 1.96, "RPBE": 1.87}, "barrier_of_the_host's_own_atom_eV": {"r²SCAN": 0.32, "PBEsol": 0.11, "RPBE": 0.32}, "vacancy's_formation_energy_with_no_guest_eV": {"r²SCAN": 1.43, "PBEsol": 1.51, "RPBE": 1.29}, "in_r²SCAN": {"with_no_vacancy": {"distance_from_the_site_Å": 0.2, "neighbours": {"Pd": {"count": 12, "shortest_Å": 2.81, "mean_Å": 3.01}, "Si": {"count": 2, "shortest_Å": 3.1, "mean_Å": 3.11}}, "charge_e": 0.64, "volume_Å³": 13.9, "moment_μB": 0.0}, "at_the_start": {"neighbours": {"Pd": {"count": 15, "shortest_Å": 2.76, "mean_Å": 3.4}, "Si": {"count": 4, "shortest_Å": 3.19, "mean_Å": 3.32}}, "charge_e": 0.7, "volume_Å³": 15.9, "moment_μB": 0.0, "atoms_near": "Pd 0.69 -2.31 1.36; Pd -0.72 2.11 -1.71; Pd 2.06 0.24 2.03; Pd -1.34 -2.70 -0.63; Pd -1.65 -0.35 -2.66; Si -2.83 1.07 -1.03; Si 0.64 2.23 2.26; Pd -1.45 -0.68 2.93; Pd 2.08 2.59 0.50; Si 0.65 0.69 -3.23; Pd 0.44 -2.04 -2.78; Si 1.23 -3.18 -0.81"}}}, {"hop": 3, "cell": 2, "between_sites_of": "Pd", "no_barrier": "From both sites the guest relaxed to within 1 Å of one place, so it makes no hop between them.", "no_binding": "The guest's places with and without the vacancy are 2.2 Å apart, so the difference between two sites would count as binding.", "doubts": ["At the start, the guest lies over 1 Å from its place in the hop of the host's own atom."], "substitution_energy_eV": {"r²SCAN": 2.89, "PBEsol": 3.03, "RPBE": 3.03}, "barrier_of_the_host's_own_atom_eV": {"r²SCAN": 0.32, "PBEsol": 0.37, "RPBE": 0.31}, "vacancy's_formation_energy_with_no_guest_eV": {"r²SCAN": 1.72, "PBEsol": 1.92, "RPBE": 1.55}, "in_r²SCAN": {"with_no_vacancy": {"distance_from_the_site_Å": 0.2, "neighbours": {"Pd": {"count": 11, "shortest_Å": 2.72, "mean_Å": 2.97}, "Si": {"count": 4, "shortest_Å": 2.89, "mean_Å": 3.13}}, "charge_e": 0.62, "volume_Å³": 13.0, "moment_μB": 0.0}, "at_the_start": {"neighbours": {"Pd": {"count": 14, "shortest_Å": 2.9, "mean_Å": 3.17}, "Si": {"count": 2, "shortest_Å": 3.03, "mean_Å": 3.17}}, "charge_e": 0.67, "volume_Å³": 14.7, "moment_μB": 0.0, "atoms_near": "Pd -0.99 0.27 -2.71; Pd 2.60 1.31 -0.38; Pd -2.34 1.78 -0.53; Pd 0.27 2.56 -1.52; Pd 0.30 1.07 2.81; Si -1.44 -0.74 2.56; Pd -0.87 -2.45 -1.60; Pd 2.15 -0.87 -2.01; Pd 0.87 -1.62 2.46; Pd -1.55 -2.63 1.01; Pd 1.36 -2.95 -0.15; Pd -3.02 -0.98 -0.75; Si 2.55 0.89 1.93; Pd 3.19 -1.17 0.84; Pd -2.51 1.29 2.10"}}}, {"hop": 4, "cell": 3, "between_sites_of": "Pd", "no_barrier": "From both sites the guest relaxed to within 1 Å of one place, so it makes no hop between them.", "doubts": ["At the start, the guest lies over 1 Å from its place in the hop of the host's own atom."], "substitution_energy_eV": {"r²SCAN": 2.39, "PBEsol": 2.83, "RPBE": 2.46}, "binding_to_the_vacancy_eV": {"r²SCAN": 0.87, "PBEsol": 1.2, "RPBE": 0.78}, "barrier_of_the_host's_own_atom_eV": {"r²SCAN": 0.45, "PBEsol": 0.36, "RPBE": 0.44}, "vacancy's_formation_energy_with_no_guest_eV": {"r²SCAN": 1.2, "PBEsol": 1.44, "RPBE": 1.07}, "in_r²SCAN": {"with_no_vacancy": {"distance_from_the_site_Å": 0.6, "neighbours": {"Pd": {"count": 15, "shortest_Å": 2.88, "mean_Å": 3.32}, "Si": {"count": 4, "shortest_Å": 3.01, "mean_Å": 3.2}}, "charge_e": 0.69, "volume_Å³": 15.1, "moment_μB": 0.0}, "at_the_start": {"neighbours": {"Pd": {"count": 12, "shortest_Å": 2.87, "mean_Å": 3.27}, "Si": {"count": 4, "shortest_Å": 3.07, "mean_Å": 3.2}}, "charge_e": 0.69, "volume_Å³": 15.4, "moment_μB": 0.0, "atoms_near": "Pd 0.11 0.20 2.86; Pd 0.50 0.46 -2.81; Pd -2.26 0.43 -1.76; Pd 2.78 -0.92 -0.44; Si -2.04 1.03 2.05; Si 2.29 -0.24 2.07; Pd -2.10 -1.42 1.95; Pd -2.11 -2.32 -0.73; Pd 0.87 -2.46 -1.94; Si -0.64 2.45 -2.07; Pd 2.49 1.99 -0.80; Si -1.07 -1.51 -2.81; Pd 0.87 -2.41 2.19"}}}], "run_times": ["r²SCAN relaxations and elastic bands in our DFT code, for a hop into a vacancy, 4 runs (99 atoms): 26 to 36 s each on one H200.", "searches for lower electronic states, and single points in r²SCAN, PBEsol and RPBE, in our DFT code, 4 runs (99 atoms): 2,471 to 2,570 s each on 16 vCPUs (AMD EPYC, Intel Xeon).", "a search for paths on the learned potential PET-MAD-S 1.6, 4 runs (99 atoms): 47 to 70 s each on 4 vCPUs (AMD EPYC, Intel Xeon).", "r²SCAN relaxations and elastic bands in our DFT code, for a hop into a vacancy, 4 runs (99 atoms): 17 to 27 s each on one H100.", "searches for lower electronic states, and single points in r²SCAN, PBEsol and RPBE, in our DFT code, 9 runs (99 to 100 atoms): 32 to 55 s each on one H100.", "r²SCAN relaxations in our DFT code, of a guest on the host's site, 4 runs (100 atoms): 167 to 339 s each on 8 vCPUs (AMD EPYC 9755).", "r²SCAN relaxation of an element's crystal in our DFT code, 2 runs (1 atoms): 8 to 9 s each on 8 vCPUs (AMD EPYC).", "PBEsol relaxation of an element's crystal in our DFT code, 2 runs (1 atoms): 7 to 9 s each on 8 vCPUs (AMD EPYC).", "RPBE relaxation of an element's crystal in our DFT code, 2 runs (1 atoms): 8 s each on 8 vCPUs (AMD EPYC).", "searches for lower electronic states, and single points in r²SCAN, PBEsol and RPBE, in our DFT code, 2 runs (100 atoms): 31 to 34 s each on one H200."]}